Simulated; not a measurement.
{"subject": "Segregation of B to the coincidence interface of Ir(111) with Ti(0001)", "series": ["Guests at the coincidence interface of Ir(111) with Ti(0001), in which the guest changes", "B at the interfaces of Ir (fcc), in which the other material or the faces that meet changes"], "method": "Plane-wave PAW r²SCAN, at a cutoff of 570 eV, with no spin–orbit coupling, zero-point energy or entropy. The periodic cell has 148 sites and one guest for every 1.02 nm² of the interface, 10.9 Å from its images. Its size is fixed, and its second interface, whose atoms are held, is 13.3 Å away across the Ir. The learned potential PET-MAD proposed forms at the interface from 72 starts. r²SCAN relaxed 7 of those forms, mostly the likeliest to be lowest. The perfect crystal, in a cell of 108 sites, was searched likewise. The starts had the guest both on sites and in holes, and an atom that it replaces goes to the perfect crystal. A guest beside a vacancy wasn't tried, and a large one may lie lower there. Nor was it tried on the sites of the Ti or inside that, where it may lie lower. Relaxations ran to 0.015 eV/Å, looser than the program's default, on 4 k-points with a Gaussian smearing of 0.25 eV. Each energy is a single point on 25 k-points, at a smearing of 0.15 eV, with a search for lower electronic states, extrapolated to no smearing. In those the program solves a few k-points and interpolates to the rest, which isn't its default, and the search's trials take a coarser mesh. The other cells' meshes are about as dense. The other methods are such single points on r²SCAN's lowest structures, scaled to their own volume of Ir: PBEsol (330 eV, lengths × 0.9959) and RPBE (330 eV, lengths × 1.011). Neighbours are an element's atoms up to 1.25 times as far as its nearest. A Bader charge is left out where the program warned that the basins are ill-defined. A segregation energy is a form's energy less that of the guest's lowest form in the perfect crystal, so a negative one means that the interface binds it. Whether the guest would dissolve or precipitate isn't tested.", "known_errors": "In our tests on 6 cases at interfaces, twice the area moved the lowest segregation energy by 0.04 eV on average (8% of the mean size, and at most 0.11 eV), and the change in the work of separation by 0.07 eV on average (8% of the mean size, and at most 0.18 eV). Harder searches on other potentials found a form over 0.05 eV lower, in the bulk or at the interface, in none of 20 random cases, and on the faces in 4 of 20. None of those tests had a compound wire or SiO2. ", "lab_check": "Too few measurements could be compared to pass or fail our segregation energies at interfaces. Against the only one, a loosely measured enthalpy at Al's interface with Al₂O₃, r²SCAN bound the guest too weakly, by 57% of the measured size.", "clean_interface": {"method": "r²SCAN", "surface_cells_of_wire_and_partner": [16, 13], "angle_between_their_shortest_lattice_vectors_deg": 13.9, "wire_strain_percent": 0, "partner_principal_strains_percent": [2.7, 2.7], "wire_thickness_A": 13.3, "partner_thickness_A": 9.0, "wire_atoms_in_a_full_layer": 16, "wire_atoms_added_at_the_interface": 0, "wires_outer_layers": [{"atoms": 16, "spacing_from_the_partners_first_layer_A": 2.14}], "pairs_across_the_interface": {"Ir-Ti": {"shortest_A": 2.37, "within_3.61_A": {"pairs_per_nm2": 46.9, "mean_A": 2.82}}}, "work_of_separation_J_m2": 5.67, "work_of_parting_one_layer_within_the_wire_J_m2": 3.47, "found_by": "learned potentials' searches over translations and the number of the wire's atoms, with the lowest forms relaxed in r²SCAN. The orientation and termination were chosen, and the interface was kept sharp."}, "in_the_perfect_crystal": [{"form": "interstitial", "r²SCAN": {"nearest_site_of_the_clean_cell_A": 1.92, "guest_to_neighbours_A": {"Ir": [2.05, 2.05, 2.05, 2.05, 2.05, 2.05]}, "guest_Voronoi_volume_A3": 8.6, "largest_move_of_the_host_A": 0.13, "guest_Bader_charge_e": 0.39}}, {"form": "in place of Ir", "r²SCAN": {"site_without_the_guest": {"neighbours": "12 Ir at a mean 2.72 Å", "Voronoi_volume_A3": 14.2}, "guest_off_that_site_A": 1.4, "guest_to_neighbours_A": {"Ir": [2.04, 2.04, 2.04, 2.04, 2.45]}, "guest_Voronoi_volume_A3": 12.5, "largest_move_of_the_host_A": 0.07, "guest_Bader_charge_e": 0.48, "above_the_lowest_eV": 0.61}}], "at_the_interface": [{"form": "interstitial, 0.2 Å from the plane, towards the Ti", "such_places_per_nm2": 0.98, "r²SCAN": {"nearest_site_of_the_clean_cell_A": 2.04, "guest_to_neighbours_A": {"Ir": [2.1, 2.1, 2.1], "Ti": [2.28, 2.28, 2.28]}, "guest_Voronoi_volume_A3": 11.2, "largest_move_of_the_host_A": 0.25, "segregation_energy_eV": -1.4}}, {"form": "interstitial, 0.4 Å from the plane, towards the Ti", "such_places_per_nm2": 2.93, "r²SCAN": {"nearest_site_of_the_clean_cell_A": 1.41, "guest_to_neighbours_A": {"Ir": [2.11, 2.17, 2.24], "Ti": [2.21, 2.28, 2.46, 2.52, 2.66]}, "guest_Voronoi_volume_A3": 10.6, "largest_move_of_the_host_A": 0.85, "segregation_energy_eV": -1.01}}, {"form": "interstitial, 0.3 Å from the plane, towards the Ti", "such_places_per_nm2": 2.93, "r²SCAN": {"nearest_site_of_the_clean_cell_A": 1.74, "guest_to_neighbours_A": {"Ir": [2.04, 2.09, 2.15], "Ti": [2.11, 2.2, 2.24]}, "guest_Voronoi_volume_A3": 9.9, "largest_move_of_the_host_A": 0.37, "segregation_energy_eV": -0.79}}, {"form": "interstitial, 0.4 Å from the plane, towards the Ti", "such_places_per_nm2": 2.93, "r²SCAN": {"nearest_site_of_the_clean_cell_A": 1.22, "guest_to_neighbours_A": {"Ir": [2.16, 2.18, 2.19], "Ti": [2.26, 2.26, 2.46, 2.58, 2.65]}, "guest_Voronoi_volume_A3": 10.8, "largest_move_of_the_host_A": 1.13, "segregation_energy_eV": -0.74}}, {"form": "interstitial, 0.4 Å from the plane, towards the Ti", "such_places_per_nm2": 2.93, "r²SCAN": {"nearest_site_of_the_clean_cell_A": 1.64, "guest_to_neighbours_A": {"Ir": [2.07, 2.16, 2.21], "Ti": [2.14, 2.25, 2.37]}, "guest_Voronoi_volume_A3": 10.5, "largest_move_of_the_host_A": 0.63, "segregation_energy_eV": -0.72}}, {"form": "interstitial, 0.3 Å from the plane, towards the Ti", "such_places_per_nm2": 2.93, "r²SCAN": {"nearest_site_of_the_clean_cell_A": 1.8, "guest_to_neighbours_A": {"Ir": [2.07, 2.07, 2.17], "Ti": [2.17, 2.26, 2.37, 2.67]}, "guest_Voronoi_volume_A3": 10.4, "largest_move_of_the_host_A": 0.52, "segregation_energy_eV": -0.6}}], "lowest_form": {"segregation_energy_eV": {"r²SCAN": -1.4, "PBEsol": -1.54, "RPBE": -1.19}, "agreement": "The methods agree on the sign. In r²SCAN, PBEsol and RPBE the interface binds the guest. They span 0.35 eV, or 23% of the largest."}, "cohesion": {"method": "The cell is parted between its two materials by 13 Å of vacuum, with a dipole correction, and relaxed. The change in the work of separation is the guest's energy on the faces less that in its lowest form at the interface (Rice and Wang's measure), so a positive one strengthens it and a negative one embrittles it. This is ideal brittle parting, with no plasticity, and it matters only as far as the guest gathers there. r²SCAN relaxed 6 of the potential's forms on the faces. The two materials stay joined at the cell's second interface.", "lab_check": "This sort missed its lab check, of the sign of a guest's effect on adhesion. With the guest in the lowest form that counted on either face, r²SCAN (in some cases r²SCAN+rVV10) had the right sign in 12 of 13 cases where it lowers a measured adhesion, and in 6 of 11 where it raises one (3 of 11 before we found values on oxides' faces unsound, and stopped counting them). With the guest kept on the wire's face those were 9 of 13 and 9 of 11. Most of the measurements are loose, and a bare face can be far more reactive than a real one.", "doubts": ["Some of these results are doubtful; see the notes after them."], "with_the_guest_on_the_face_of_the_wire": {"form": "added, 1.2 Å beyond the outermost plane of the face of Ir", "r²SCAN": {"guest_to_neighbours_A": {"Ir": [2.0, 2.01, 2.01]}, "largest_move_of_the_host_A": 0.12, "guest_Bader_charge_e": 0.48, "change_in_work_function_eV": -0.01, "segregation_energy_eV": -1.37}, "change_in_work_of_separation_eV_per_guest": {"r²SCAN": 0.03, "PBEsol": 0.23, "RPBE": 0.07}, "at_this_coverage": {"r²SCAN": {"J_m2": 0.0, "percent_of_the_clean_work": 0.1}}, "agreement": "In PBEsol and RPBE it raises the work of separation of the interface. In r²SCAN the value is within 0.05 eV of zero. They span 0.20 eV, or 87% of the largest."}, "with_the_guest_on_the_face_of_the_other_material": {"form": "added, 0.8 Å beneath the outermost plane of the face of Ti", "r²SCAN": {"guest_to_neighbours_A": {"Ti": [2.12, 2.13, 2.17, 2.21, 2.33, 2.33]}, "guest_Voronoi_volume_A3": 11.0, "largest_move_of_the_host_A": 0.43, "change_in_work_function_eV": -0.03, "segregation_energy_eV": -1.28}, "change_in_work_of_separation_eV_per_guest": {"r²SCAN": 0.12, "PBEsol": 0.26, "RPBE": 0.22}, "at_this_coverage": {"r²SCAN": {"J_m2": 0.02, "percent_of_the_clean_work": 0.3}}, "agreement": "The methods agree on the sign. In r²SCAN, PBEsol and RPBE it raises the work of this parting, which isn't the easiest. They span 0.14 eV, or 54% of the largest."}, "notes_on_the_results": {"doubts": ["In r²SCAN, PBEsol and RPBE, on the faces, the cell without the guest is magnetic, and the guest can change its moments.", "The clean Ir parts more easily within itself, so this isn't where the joint would break, and its own atoms may also gain by staying on the other face."]}}, "structure": {"about": "The lowest form at the interface, relaxed in r²SCAN, in Å, from the guest outwards. The interface is normal to z.", "cell": [[10.875, 0.0, 0.0], [-5.437, 9.418, 0.0], [-5.437, 3.139, 22.324]], "atoms": "B 0.00 0.00 0.00; Ir 1.34 -0.84 -1.39; Ir -1.40 -0.74 -1.39; Ir 0.06 1.58 -1.39; Ti -1.36 -1.58 0.92; Ti -0.68 1.97 0.92; Ti 2.05 -0.39 0.92; Ti 0.00 0.00 2.90; Ir -0.09 -3.16 -1.29; Ir 2.78 1.50 -1.29; Ir -2.69 1.66 -1.29; Ti -3.31 0.81 0.87; Ti 0.96 -3.27 0.87; Ti 2.36 2.47 0.87; Ir 0.00 0.00 -3.63; Ir 4.02 -0.85 -1.22; Ir -2.74 -3.06 -1.21; Ir -1.28 3.90 -1.22; Ir 2.67 -3.20 -1.25; Ir 1.43 3.92 -1.25; Ir -4.11 -0.72 -1.25; Ti -2.93 -0.71 3.15; Ti 0.85 2.90 3.15; Ti 2.09 -2.19 3.15; Ti -2.17 2.24 3.18; Ti -0.85 -3.00 3.18; Ti 3.03 0.76 3.18; Ir 2.71 -0.04 -3.57; Ir -1.39 -2.33 -3.57; Ir -1.32 2.37 -3.57; Ir 1.34 -2.39 -3.57; Ir 1.40 2.36 -3.57; Ir -2.74 0.04 -3.57; Ti -4.18 -2.04 0.89; Ti 0.33 4.64 0.89; Ti 3.86 -2.60 0.89; Ti -2.12 -4.29 0.88; Ti -2.65 3.99 0.88; Ti 4.78 0.30 0.88; Ti -0.44 1.64 5.36; Ti -1.20 -1.20 5.36; Ti 1.64 -0.44 5.36; Ir -5.42 1.60 -1.25; Ir -4.12 3.92 -1.25; Ir -0.02 -4.71 -3.55; Ir 4.08 -2.37 -3.54; Ir 4.09 2.34 -3.55; Ir -4.07 2.38 -3.55; Ir -0.01 -1.58 -5.78; Ir 1.37 0.79 -5.78; Ir -1.37 0.80 -5.78; Ti -4.96 1.47 3.19; Ti -3.75 -3.64 3.14; Ti -1.27 5.07 3.14; Ti 5.03 -1.43 3.14; Ti -5.43 3.14 0.92; Ir 5.44 -3.14 -1.24; Ti 0.84 -3.32 5.45; Ti 2.46 2.40 5.45; Ti -3.30 0.94 5.45; Ir 5.43 -0.01 -3.54; Ir 2.73 -4.71 -3.54; Ir 2.72 -1.59 -5.76; Ir -2.74 -1.56 -5.76; Ir 0.02 3.15 -5.76; Ti -4.22 4.39 3.19; Ir -1.36 -3.92 -5.77; Ir 4.08 0.78 -5.77; Ir -2.72 3.14 -5.77; Ir 1.36 -3.94 -5.78; Ti 3.76 -2.60 5.46; Ti -4.13 -1.96 5.46; Ti 0.37 4.56 5.46; Ir 2.73 3.15 -5.77; Ir -4.09 0.80 -5.78; Ti -2.56 3.90 5.47; Ti 0.00 0.00 7.67; Ir -6.78 3.89 -1.25; Ir 6.78 -2.34 -3.54; Ir 5.45 -4.70 -3.54; Ir 5.43 -1.57 -5.76; Ir 4.08 -3.93 -5.76; Ir 1.36 -0.79 -7.97; Ir 0.01 1.58 -7.97; Ir -1.37 -0.78 -7.97; Ti 2.10 -2.06 7.73; Ti -2.83 -0.79 7.73; Ti 0.73 2.85 7.73; Ti -6.22 0.27 5.46; Ti -1.01 -2.97 7.72; Ti 3.07 0.62 7.72; Ti -2.07 2.36 7.72; Ti -5.44 3.14 5.50; Ir -5.44 3.14 -5.77; Ir 2.73 1.56 -7.98; Ir -0.02 -3.14 -7.98; Ir -2.72 1.59 -7.98; Ti -7.12 3.56 3.19; Ir 2.71 -3.14 -7.98; Ir 4.09 -0.79 -7.98; Ti -4.78 1.41 7.71; Ti -1.31 5.20 7.71; Ti -5.72 -1.47 7.71; Ir 6.80 -3.92 -5.76; Ir 1.35 -5.49 -7.99; Ir 5.44 1.57 -7.99; Ti -4.27 4.58 7.71; Ir 1.34 -0.76 9.83; Ir -1.33 -0.78 9.83; Ir -0.01 1.54 9.83; Ir 8.15 -4.69 -3.54; Ir 0.00 0.00 -10.14; Ir 5.44 -3.14 -7.97; Ir 0.08 -3.13 9.86; Ir 2.67 1.64 9.86; Ir -2.75 1.49 9.86; Ir 4.08 -5.48 -7.98; Ir 6.80 -0.78 -7.98; Ir 1.32 -2.37 -10.18; Ir -2.71 0.04 -10.18; Ir 1.39 2.33 -10.18; Ir 2.75 -0.03 -10.17; Ir -1.40 -2.36 -10.17; Ir -1.35 2.40 -10.17; Ir 4.00 -0.79 9.83; Ir -2.68 -3.06 9.83; Ir -1.32 3.86 9.83; Ti -7.53 5.26 5.47; Ir 2.73 -3.23 9.83; Ir -4.17 -0.75 9.83; Ir 1.43 3.99 9.83; Ti -7.27 3.43 7.71; Ir 4.07 -2.37 -10.20; Ir -0.02 -4.72 -10.20; Ir 4.10 2.35 -10.20; Ir -4.08 2.38 -10.20; Ir -4.06 3.83 9.95; Ir -5.53 1.60 9.95; Ir 2.70 -4.70 -10.20; Ir 5.45 0.01 -10.20; Ir 5.44 -3.14 9.80; Ir 8.14 -3.14 -7.98; Ir 6.80 -5.50 -7.98; Ir 6.78 -2.33 -10.20; Ir 5.46 -4.71 -10.20; Ir -6.73 3.99 9.95; Ti -9.29 5.69 7.71; Ir 9.51 -5.50 -7.99; Ir 8.16 -4.73 -10.20"}, "run_times": ["relaxations with the learned potential PET-MAD, which propose the guest's sites, 4 runs (108 to 148 atoms): 107 to 439 s each on 16 vCPUs (AMD EPYC).", "r²SCAN relaxation, 3 runs (108 to 109 atoms): 135 to 345 s each on 8 vCPUs (AMD EPYC).", "r²SCAN single point, with a search for lower electronic states, in the DFT code, 8 runs (108 to 149 atoms): 302 to 5,001 s each on 16 vCPUs (AMD EPYC, Intel Xeon, Intel Xeon 6975P-C, Intel Xeon Platinum 8488C).", "PBEsol stresses of the perfect crystal, for its lattice, in the DFT code (1 atoms): 5 s on 16 vCPUs (AMD EPYC).", "PBEsol single point, with a search for lower electronic states, in the DFT code, 2 runs (108 to 109 atoms): 139 to 196 s each on 8 vCPUs (AMD EPYC).", "RPBE stresses of the perfect crystal, for its lattice, in the DFT code (1 atoms): 5 s on 16 vCPUs (AMD EPYC).", "RPBE single point, with a search for lower electronic states, in the DFT code, 2 runs (108 to 109 atoms): 145 to 190 s each on 8 vCPUs (AMD EPYC).", "r²SCAN relaxation, 2 runs (148 atoms): 15 to 32 s each on one H200.", "r²SCAN relaxation, 13 runs (148 to 149 atoms): 257 to 1,845 s each on 16 vCPUs (AMD EPYC, AMD EPYC 9755, Intel Xeon, Intel Xeon 6975P-C, Intel Xeon Platinum 8488C).", "r²SCAN single point, with a search for lower electronic states, in the DFT code, 2 runs (148 atoms): 78 to 123 s each on one H200.", "r²SCAN single point, with a search for lower electronic states, in the DFT code, in which at least one calculation stopped for want of memory: 247 s on 16 vCPUs (Intel Xeon Platinum 8259CL).", "r²SCAN single point, with a search for lower electronic states, in the DFT code (149 atoms): 4,005 s on 32 vCPUs (Intel Xeon).", "PBEsol single point, with a search for lower electronic states, in the DFT code, 3 runs (149 atoms): 35 to 49 s each on one H100.", "PBEsol single point, with a search for lower electronic states, in the DFT code, 2 runs (148 atoms): 33 to 44 s each on one H200.", "RPBE single point, with a search for lower electronic states, in the DFT code, 3 runs (149 atoms): 34 to 51 s each on one H100.", "RPBE single point, with a search for lower electronic states, in the DFT code, 2 runs (148 atoms): 31 to 49 s each on one H200.", "r²SCAN relaxation, 7 runs (148 to 149 atoms): 36 to 177 s each on one H100.", "r²SCAN single point, with a search for lower electronic states, in the DFT code, 2 runs (149 atoms): 95 to 150 s each on one H100."]}